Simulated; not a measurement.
{"formula": "CaIrGa5", "space_group": "P4/mmm", "property": "Mössbauer parameters", "of": {"nucleus": "193Ir"}, "method": {"name": "r²SCAN", "program": "dft", "known_error": "These runs use's own PAW data, which differ from the ground state's."}, "notes": ["Spin–orbit coupling is left out, which can move the gradients at and beside Ir. In our tests it moved some heavy elements' by next to nothing, and Bi's in Bi₂Se₃ by over half."], "values": {"sites": {"Ir": {"isomer_shift_mm_per_s": 0.13, "quadrupole_splitting_mm_per_s": 0.45, "Vzz_1e21_V_per_m2": 2.9, "asymmetry": 0, "Vzz_axis": "along c"}}}, "structure": {"cell": {"a": 4.339, "c": 6.791}, "sites": [["Ca", "1a", 0, 0, 0], ["Ir", "1b", 0, 0, 0.5], ["Ga", "1c", 0.5, 0.5, 0], ["Ga", "4i", 0, 0.5, 0.3029]], "relaxed_in": "r²SCAN", "starting_structure": "a calculated one from the Alexandria database"}, "ground_state": {"method": "r²SCAN", "program": "dft", "energy_above_hull_meV_per_atom": 60, "magnetic_order": "none"}, "notes_on_the_results": {"notes": ["The parameters are for atoms at rest. Velocities are for the γ ray of 73 keV. The splitting has the sign of eQVzz, for the ground level's tabulated quadrupole moment Q of +751 mb (Stone, IAEA, INDC(NDS)-0833, 2021).", "At Ir, a coarser mesh of k-points changes the quadrupole splitting by 0.08 mm/s.", "By Löwdin's projections in the DFT code, Ir's d orbitals hold 8.11 electrons, and dxy + dx²−y² − (dxz + dyz)/2 − dz² is −0.05, with z along the axis of Vzz. These counts move charge from anions to cations, so they compare only between sites with like neighbours, and to about 0.03 electron. A positive imbalance makes Vzz more positive, but uneven p orbitals, which aren't counted, often outweigh it.", "The isomer shift is against Ir metal, from the density at the nucleus by a straight line that is fitted to the measured shifts of 7 sites. So few sites make the known error itself unsure, and five of them are complex ions, which we calculated in salts of our own choice."]}, "run_times": {"this_property": ["r²SCAN single point with electric field gradients (7 atoms, 3,072 k-points): 59 s on 4 vCPUs (Intel Xeon).", "r²SCAN single point with electric field gradients on a coarser k-mesh as a check (7 atoms, 1,440 k-points): 25 s on 4 vCPUs (Intel Xeon).", "r²SCAN single point (7 atoms, 640 k-points): 17 s on 4 vCPUs (AMD EPYC).", "Together these used 6.7 vCPU-minutes."]}}